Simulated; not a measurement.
{"formula": "ZnSnP14", "space_group": "Pnma", "property": "point defect", "of": {"defect": "C on P's site", "site": ["P", "8d", 0.0239, 0.5776, 0.8521]}, "method": {"name": "HSE06 supercell at one k-point, with the atoms held where r²SCAN left them after a search in PBEsol, and corrected for its size", "program": "VASP 6.6.1, with our DFT code for the band gap and the permittivities, and pydefect 0.10.1 for the correction", "known_error": "Only two deep acceptors' levels were checked, which were 0.06 and 0.13 eV deeper than measured."}, "notes": ["VASP then ran HSE06 on three of the defect's structures and on the perfect cell, with the atoms held. Those are the states that were stable in r²SCAN or might become so, and the hybrid hasn't tested any other charge. The valence-band top is the perfect cell's highest level, moved by r²SCAN's step from its k-point to the true top, and the gap of 1.9 eV is HSE06's by our DFT code. These values leave out spin–orbit coupling, which hardly changes the ground state's gap.", "Only the nearest neighbours are listed, so longer bonds may be left out.", "The remaining notes are on the crystal's structure and ground state.", "The gap in r²SCAN is typically 20 to 30% too narrow, by our tests."], "structure": {"cell": {"a": 12.928, "b": 9.809, "c": 10.717}, "sites": [["Zn", "4c", 0.1728, 0.25, -0.0061], ["Sn", "4c", 0.3252, 0.25, 0.5936], ["P", "4c", 0.0262, 0.25, 0.8453], ["P", "4c", 0.0951, 0.25, 0.3946], ["P", "4c", 0.3168, 0.25, 0.8468], ["P", "4c", 0.4516, 0.25, 0.2228], ["P", "8d", 0.0239, 0.5776, 0.8521], ["P", "8d", 0.0573, 0.0825, 0.7135], ["P", "8d", 0.0874, 0.5773, 0.4101], ["P", "8d", 0.1434, 0.0523, 0.1242], ["P", "8d", 0.1869, 0.0785, 0.3204]], "relaxed_in": "r²SCAN", "starting_structure": "a calculated one from the Materials Project"}, "values": {"host_band_gap_eV": 1.89, "stable_charges": [0, -1], "transition_levels": [{"charges": "0/-1", "above_valence_band_eV": 0.4, "below_conduction_band_eV": 1.48}]}, "ground_state": {"method": "r²SCAN", "program": "our DFT code", "energy_above_hull_meV_per_atom": 0, "magnetic_order": "none"}, "notes_on_the_results": {"notes": ["Charges from +1 to −1 were calculated, in a supercell of 64 atoms whose images lie 9.8 Å apart. There, at one mean-value k-point, away from Γ, VASP relaxed eleven defect structures with PBEsol, and then, with r²SCAN, the best at each charge that the defect held. A relaxation stops, often at its first step in the second functional, once it is predicted to gain under 4 meV more in the first or 8 meV in the second, and that gain is counted. One that runs out of steps may have up to 50 meV left. The size correction (after Kumagai and Oba) uses a static permittivity of 9 to 29 by axis. Of three sites it is on the one that is lowest at a charge of −1, by 0.09 and 0.18 eV in PBEsol. Its other charges were started only there, and on another site its levels may differ. Of the nine sites that P has, only three were calculated.", "As the Fermi level rises through the gap, the defect's charge goes from 0 to −1. (0/−1) lies 0.40 eV above the valence-band top and 1.48 eV below the conduction-band bottom. No positive state was found to be stable in the gap (though the crossing (+1/0) lies only 0.38 eV inside the valence band).", "Counting from the valence-band top, the study from r²SCAN's energies, in the same gap, has (0/−1) at 0.45 eV.", "At a charge of −1, it has 3 P at 1.80 Å, where P had 3 P at 2.20 Å, and lies 0.3 Å off the site. At a charge of 0, with one unpaired electron and 47% of the atoms' spin on one C, it has 3 P at 1.81 Å, where P had 3 P at 2.20 Å, and lies 0.5 Å off the site."]}, "run_times": {"this_property": ["Our DFT code, r²SCAN single point (64 atoms, 8 k-points): 13 s on 16 vCPUs (AMD EPYC).", "Our DFT code, HSE06 single point with band energies (64 atoms, 4 k-points, bands at 1 k-point): 4.7 min on 32 vCPUs (AMD EPYC).", "Our DFT code, r²SCAN single point with band energies (64 atoms, 3×3×3 k-mesh, bands at 4 k-points): 23 s on 16 vCPUs (AMD EPYC).", "Our DFT code, r²SCAN DFPT Γ-point phonons, permittivity and Born charges with their ground state (64 atoms, 24 k-points, further k-points of its own for the field's response): 15 min on 16 vCPUs (AMD EPYC).", "Our DFT code, r²SCAN DFPT Γ-point phonons with their ground state (64 atoms, 72 k-points): 50 min on 16 vCPUs (AMD EPYC).", "pydefect, finite-size charge corrections, 12 runs: 2 to 4 s each on 4 vCPUs (AMD EPYC), summing to 35 s.", "Its runs, timed or not, include those on the perfect crystal, and the semilocal search for the defect's structures."]}}